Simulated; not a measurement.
{"film": "ZrSi2", "face": "ZrSi₂(021)", "precursor": "ZrI4", "co_reactants": ["Si3H8"], "about": "A calculated cycle of thermal atomic layer deposition (ALD), in growth on one face of the film itself, so it says nothing of nucleation on another material. Its values are calculated, and use a measurement only where they say so. The precursor and the process may never have been tried, and volatility wasn't calculated. * marks an adsorbed species, (g) a gas and (s) a solid. Formulas show which atoms are joined, and no multiple bonds.", "caveat": "In rev-vdW-DF2's tests of this slab with Cl, CO and an adatom, a finer k-mesh than the energies' moved an energy of adsorption by up to 0.02 eV (1.3%), a wider cell (where the site was the same) by 0.03 eV (2.3%), and more held layers by 0.10 eV (7.1%), where the percentages are of those energies' mean size. By rev-vdW-DF2's static energies this ending would take up more Si even at the film's Si-poor limit, so a lone fragment here binds to a face that would probably be partly covered.", "series": ["Thermal ALD on ZrSi₂(021) with Si3H8, in which the metal's precursor changes", "Thermal ALD on ZrSi₂(021) from ZrI4, in which the co-reactant changes", "Thermal ALD from ZrI4 and Si3H8, in which the film or its face changes"], "conditions": "ZrI4 at 10 Pa for 2 s, then Si3H8 at 100 Pa for 10 s, each followed by 5 s in vacuum.", "method": {"slab": "The slab was cut from the crystal at rev-vdW-DF2's lattice (a = 3.698, b = 14.789, c = 3.674 Å), and is 8.9 Å thick, with its lowest 56% of atoms held and Si outermost. In rev-vdW-DF2 it had the lowest surface energy, by only 2.8%, of 36 endings of 9 low-index faces that aren't polar, each in its smallest cell, at chemical potentials midway between those of the film's equilibria with its two neighbouring solids.", "dft": "Plane-wave PAW DFT in our DFT code. Each adsorbed fragment and each step was calculated alone on a slab about 11 to 14 Å wide. Learned potentials proposed poses and paths, and rev-vdW-DF2 gave the structures and the adsorbates' harmonic vibrations. r²SCAN+rVV10, optB88-vdW and RPBE are single points on those. optB88-vdW is close kin to rev-vdW-DF2, so their agreement shows little. RPBE has no dispersion, and can leave a molecule unbound on those structures, which acts as a false barrier to its landing, so its kinetics means little for bulky precursors.", "network": "The steps were listed by rule: the loss of each ligand, the scissions of small fragments, chosen transfers of H and of ligands, and the ways to volatile products. A step outside that list may be faster. A metal complex or silane that any of our cycles doses is taken only in the pose in which it lands, even where a step makes it on the face. Some have a form that is lower by 0.2 to about 2 eV, so such a step can be far too slow.", "rates": "Harmonic transition-state theory, on the adsorbates' own modes less a saddle's lowest, with those under 50 cm⁻¹ raised to that, and ideal gases with their full entropy. There's no tunnelling, and equivalent paths count once. Diffusion and a molecule's landing in its adsorbed state are assumed to have no barrier. An atom joins or leaves a solid, with no barrier, as a bare adatom. On a flat face a lone one usually lies well above the solid, so the last ligand may leave more easily at a real step or island. A metal atom can also do so with one of the face's O, as at a kink, and in a further run with one halogen. Either can give etching, which may or may not be real. Where DFT's layers of a compound film's own elements, or of Al or Zn, gather into islands, atoms also pass straight between those and the solids, which can speed etching as well as growth, though a step's values are a lone adatom's. Other atoms first have to leave theirs.", "simulation": "Our own mean-field rate equations, with 15 sites a nm² and nothing fitted to measurements, ran from the clean face for up to 100 cycles. Residues can go on building up for thousands, so even a growth that isn't marked as still changing may later fall, or stop. By-products never return, one with a metal, Si or B but no C or H leaves no faster than its vapour pressure in that functional allows (where it isn't also a reactant, and the calculated solids and 100 Pa of O2 can make it up; RPBE's is often many powers of ten above the others', and can give false etching), and the face keeps its structure. In a cycle, residues stay on top and block the face, and a solid that their chemical potentials favour is only noted. The precursor was also run by itself, on the steps that all its cycles on this face share, and once more with its metal's carbides, nitrides, oxides and phosphides free to grow and one atomic layer of the film within reach. Any carbon of its own can also become graphite, with no barrier, in a third such run, and in no other. In those three its own O, and its N except on a nitride, are crowded as its other fragments are. No other solid has a surface of its own, so the model can miss the growth of an oxide that ends a real window. The cycles ended sooner only where they repeated exactly, or were very slow to integrate. Any others are marked as still changing if their deposit varied by over 5% plus 0.005 atoms a nm² in the last 30, unless they swing. A swing's mean can depend on the time steps. The metal and each calculated compound of the film's two elements can grow, with no barrier to nucleation or to mixing, though a bare metal atom reaches a compound only through its pure solid, and one atomic layer of the earlier film can react in each cycle, or in the whole of a reactant's run by itself. Many windows rest on that depth. Si or B that nothing takes up stays adsorbed, so its dose limits itself by assumption. Bare foreign adatoms that are under 1e-20 a site name no solid, unless the face also holds islands of them, or bare carbon chains.", "crowding": "A fragment's binding weakens as in DFT's layers of it, or of one with the same two or more atoms other than H, and steeply beyond the densest, which a small cell can make too sharp for a large ligand. Any other, and NH3, is raised by the layer's spreading pressure times its van der Waals footprint, and if it's volatile by at most its binding. Any attraction in DFT's layers is left out, unless single atoms gather into islands. A gas with a calculated vapour pressure counts as volatile above 1e-4 Pa, a sharp switch that can itself start or stop the growth. Only this cycle's own layers lend their curves, so another cycle on this face may crowd the same fragment differently. A molecule that may lie on top of the layer takes almost no room, so one that evaporates slowly can pile up past a layer. A metal complex's saddle is raised as its reactants are, and any other by the mean of its two sides. There are no hydrogen bonds between unlike species, so NH3 and H2O are hindered too much. In 5678 of our rev-vdW-DF2 calculations of a fragment or a saddle in a layer of another, made after this rule was chosen, the mean rise was 0.52 eV, and 0.80 eV by this rule, whose mean error was 0.50 eV (77% of the rises' mean size). 40% of those layers were of O, CO, Cl or F, and 75% on pure metals. A full layer can jam, since a step's products need their whole size in it, which can give a false lack of growth. Growth can be very sensitive to those sizes: making one residue 7% smaller cut one cycle's a hundredfold, and giving fragments that differ only in H their own sizes, in place of one, moved some onsets by over 200 K, in several functionals alike. The model also assumes that H crowds only H, that bare metal atoms crowd only each other, that a co-reactant's own O, N, halogen, Si, B, Al or Zn species crowd only each other (but for O beside a halide or oxide precursor), and that all the rest crowd each other. In DFT's layers those groups do crowd each other. The assumption stands in for a real layer's defects and for reactions on top of it, so the groups' amounts can add up to more than a real face holds. One further run has a single group."}, "checks_against_measurements": ["This model missed our pass mark against published processes (70% of each outcome right, and temperatures within 50 K, better than guessing their median and 75% in order). So did an earlier version, whose cases guided its changes. It ran at its own doses, on flat faces, and is fitted to no case, but wasn't built blind to any. Growth counted, self-limited or not, at any temperature that the paper tried, unless one foreign solid stayed favoured. The figures are rev-vdW-DF2's. Its new cases are too few for a pass. Of 6 processes that grew the metal, it grew it in 3, but all of those are just old cases with one more dose. In 6 that grew an oxide or a nitride, it grew no metal, but nothing else either. For 7 precursors, its temperatures of decomposition were a mean 219 K from the published ones (42% of the absolute temperature; +162 K with its sign), or 120 K (23%; +40 K) if their carbon can become graphite, against 85 K for guessing their median. Many of the published ones are only upper bounds, and one is disputed. On the old cases, which are no test of the changes, it grew the metal in 19 of the 24 that did (RPBE in 4, and rev-vdW-DF2 in 2 if every adsorbate crowds every other), and wrongly in 3 of the 11 that didn't. It was off by 78 K (16%; +58 K) in 18 lowest reported temperatures of growth, against 47 K for guessing, and by 267 K (50%; +255 K) in 8 of decomposition, or 126 K (24%; +37 K) with graphite, against 86 K. Temperatures outside 50 to 650 °C count as those ends, and without graphite 9 of the 15 precursors didn't decompose below 650 °C. Most of the processes that grew the metal burn the ligands of Ru, Rh or Ir, and none confirms the model's growth from a chloride, or of a silicide or an aluminide.", "The model also missed our pass mark on published processes for Co, Cu, Ni, Pt, W and four nitrides, with no silicide or aluminide among them. They were listed beforehand, but the model was then changed after runs on closely related cycles, and a few weren't calculated. In rev-vdW-DF2 it grew the metal in 13 of 15 that did (7 if every adsorbate crowds every other, and 4 in RPBE), though two of those were only a Cu precursor's own decomposition. The count stayed at 13 until more of nitrogen's steps were added, which made it 14, but that came after these results had been seen, so the gain is no test. It grew the metal in just 2 of 12 more that had been set aside as poorer tests. It grew a conducting nitride in 2 of 10 that did, and only from 450 °C. Of 28 that gave an oxide, another nitride or nothing, it wrongly grew the conductor in 11 (4 with that crowding), and nothing in 14. With O₂ or O₃ as the only co-reactant, all 12 processes of Co, Cu, Ni and W really gave oxides, but it gave the metal in 7. It was off by a mean 122 K (23% of the absolute temperature; +89 K with its sign) in 11 lowest reported temperatures of growth, most of all on the nitrides, against 79 K for guessing their median. In 11 temperatures of decomposition, many only bounds and none on Cu or Ni, it was off by 264 K (51%; +264 K), or 135 K (26%; +84 K) with graphite, against 66 K. Those figures count as 650 °C the 2 that didn't grow below that, and the 7 that didn't decompose (1 with graphite).", "Against the tabulated enthalpies of 26 whole reactions of 12 precursors (halides, carbonyls and RuO₄), for each molecule of precursor, the mean absolute error was 1.57 eV (47% of the mean size) in rev-vdW-DF2, 1.59 (47%) in r²SCAN+rVV10, 1.94 (57%) in optB88-vdW and 1.76 (52%) in RPBE. Every one was too far uphill in every method, so the methods' spread doesn't show this error. VASP repeated three of them in all but RPBE, and was a further 0.05 to 0.36 eV uphill (2% to 13% of the error). In rev-vdW-DF2, 93 differences between them of over 0.3 eV (5.1 on average) were 15% off, and 95% had the right sign. So rev-vdW-DF2 missed our pass mark (0.5 eV and 15%). For 3 that burn two precursors' ligands, the mean absolute error was 5.53 eV (8.9% of the mean size) in rev-vdW-DF2, 4.46 (7.1%) in r²SCAN+rVV10, 5.67 (9.1%) in optB88-vdW and 4.88 (7.8%) in RPBE. So rev-vdW-DF2 missed our pass mark (the same).", "Against 15 barriers of small molecules on Ru, Rh, Ir and NiAl, derived from measurements (three are those of functionals that match molecular beams, one of them RPBE), the mean absolute error was 0.41 eV (46% of the mean size) in rev-vdW-DF2, 0.50 (55%) in r²SCAN+rVV10, 0.35 (39%) in optB88-vdW and 0.16 (18%) in RPBE. On average rev-vdW-DF2 put the 7 from the gas 0.56 eV (77%) too low, the 5 splittings on the surface 0.29 eV (31%) too low and the 3 recombinations 0.28 eV (22%) too high. In rev-vdW-DF2, 29 differences between them of over 0.2 eV (0.87 on average) were 58% off, and 86% had the right sign. So rev-vdW-DF2 missed our pass mark (0.2 eV and 25%, with differences under 50% off and 85% right in sign). RPBE met it. Trends between faces are barely tested. No measured case had a halogen, a precursor or a large ligand, or was on Mo or a silicide.", "Against 9 binding energies of H, O and small molecules on Ru, Rh and Ir, derived from measurements, the mean absolute error was 0.33 eV (29% of the mean size) in rev-vdW-DF2, 0.49 (43%) in r²SCAN+rVV10, 0.33 (29%) in optB88-vdW and 0.29 (25%) in RPBE. In rev-vdW-DF2, all of them were too strong. RPBE's error is mostly that of NH₃ and two alkanes, which it binds too weakly or not at all. In rev-vdW-DF2, 7 differences between them of over 0.2 eV (0.61 on average) were 25% off, and 100% had the right sign. So rev-vdW-DF2 missed our pass mark (0.2 eV and 25%, with differences under 50% off and 85% right in sign). Trends between faces are barely tested. No measured case had a halogen, a precursor or a large ligand, or was on Mo or a compound."], "this_network": {"fragments": 31, "steps": {"with a saddle": 34, "with no saddle on their lowest proposed path": 3, "with an estimated top": 4, "dropped, since a fragment of theirs falls apart by itself": 1, "left out for want of a value": 1}, "layers": 6, "left_out": ["ZrI4* + SiH3* → ZrI3* + SiH3I*"]}, "how_steps_are_given": "Each functional's list is the reaction energy and the barrier (electronic, in eV), and log10 of the rate constant per second at 200, 300 and 400 °C. All are for the bare face, and count from reactants that lie apart, so crowding changes them. A rate is the constant times each reactant's coverage, and a landing's is for one site at its dose's pressure. The bonds and the prefactor are rev-vdW-DF2's, and the prefactor goes with the electronic barrier at 300 °C. The lists of fastest steps rank only scissions, chosen transfers and desorption, and not additions or most other reverse steps, which may be faster.", "cycle": {"simulation": "rev-vdW-DF2's at 350 °C", "outcome": "self-limited growth", "its last cycle's balance for each Zr atom, to two figures, without traces but with side reactions, which an endless supply of gas can make huge": "ZrI4(g) + 1.3 Si3H8(g) → ZrSi2(s) + 2 SiI2(g) + 5.3 H2(g)", "route": "One closed route along that cycle's net flows, for one unit of ZrSi2. Others run beside it, so its net reaction needn't be the balance.", "net": {"reaction": "ZrI4(g) + 4/3 Si3H8(g) → ZrSi2(s) + 2 SiI2(g) + 16/3 H2(g)", "electronic energy, and free energy at 200, 300 and 400 °C with each gas at 1 bar, in eV": {"rev-vdW-DF2": [2.25, -0.67, -1.21, -1.76], "r²SCAN+rVV10": [3.16, 0.24, -0.3, -0.85], "optB88-vdW": [2.7, -0.22, -0.76, -1.31], "RPBE": [2.84, -0.07, -0.62, -1.16]}, "agreement": "The functionals agree on the sign at 300 °C, where they differ by up to 0.91 eV, or 126% of its mean size."}, "doses": [{"dose": "ZrI4", "sum": "ZrI4(g) + 4 Si* → ZrSi2(s) + 2 SiI2(g)", "steps": [{"step": "ZrI4(g) → ZrI4*", "rev-vdW-DF2": [-2.29, 0.0, 3.5, 3.5, 3.4], "r²SCAN+rVV10": [-2.35, 0.0, 3.5, 3.5, 3.4], "optB88-vdW": [-2.26, 0.0, 3.5, 3.5, 3.4], "RPBE": [-0.61, 0.0, 3.5, 3.5, 3.2]}, {"step": "ZrI4* → ZrI3* + I*", "rev-vdW-DF2": [-0.94, 0.1, 11.3, 11.4, 11.6], "r²SCAN+rVV10": [-0.93, 0.06, 11.7, 11.8, 11.9], "optB88-vdW": [-0.8, 0.1, 11.3, 11.5, 11.6], "RPBE": [-0.63, 0.35, 8.6, 9.2, 9.7], "bonds_at_the_saddle": "Zr–I 3.40 Å", "log10_prefactor": 12.3}, {"step": "ZrI3* → ZrI2* + I*", "rev-vdW-DF2": [-0.17, 0.43, 7.9, 8.7, 9.2], "r²SCAN+rVV10": [-0.26, 0.5, 7.1, 8.0, 8.7], "optB88-vdW": [-0.13, 0.46, 7.6, 8.4, 9.0], "RPBE": [-0.24, 0.46, 7.6, 8.4, 9.0], "bonds_at_the_saddle": "Zr–I 3.53 Å", "log10_prefactor": 12.4}, {"step": "ZrI2* → ZrI* + I*", "rev-vdW-DF2": [0.07, 0.6, 6.0, 7.1, 7.9], "r²SCAN+rVV10": [-0.02, 0.66, 5.4, 6.6, 7.5], "optB88-vdW": [0.06, 0.58, 6.2, 7.3, 8.0], "RPBE": [-0.11, 0.52, 6.9, 7.9, 8.5], "bonds_at_the_saddle": "Zr–I 3.19 Å", "log10_prefactor": 12.4}, {"step": "ZrI* → Zr* + I*", "rev-vdW-DF2": [0.43, 1.06, 1.1, 3.0, 4.4], "r²SCAN+rVV10": [1.22, -0.7, 1.6, 3.2], "optB88-vdW": [0.52, 1.14, 0.2, 2.3, 3.8], "RPBE": [0.68, 1.35, -2.1, 0.5, 2.2], "bonds_at_the_saddle": "Zr–I 4.31 Å", "log10_prefactor": 12.4}, {"step": "Si* + I* → SiI*", "times": "2", "rev-vdW-DF2": [0.54, 0.89, 2.8, 4.4, 5.6], "r²SCAN+rVV10": [0.59, 1.08, 0.8, 2.8, 4.2], "optB88-vdW": [0.57, 0.95, 2.1, 3.9, 5.1], "RPBE": [0.27, 0.9, 2.7, 4.3, 5.5], "bonds_at_the_saddle": "Si–I 3.42 Å", "log10_prefactor": 12.3}, {"step": "SiI* + I* → SiI2*", "times": "2", "rev-vdW-DF2": [1.06, 1.06, 1.9, 3.7, 5.1], "r²SCAN+rVV10": [1.22, 1.3, -1.2, 1.2, 2.9], "optB88-vdW": [1.0, 1.01, 1.9, 3.7, 5.0], "RPBE": [1.11, 1.26, -0.8, 1.5, 3.2], "bonds_at_the_saddle": "Si–I 3.36 Å", "log10_prefactor": 13.1}, {"step": "SiI2* → SiI2(g)", "times": "2", "rev-vdW-DF2": [2.54, 2.54, -8.9, -4.4, -1.2], "r²SCAN+rVV10": [2.81, 2.81, -11.8, -6.8, -3.3], "optB88-vdW": [2.45, 2.45, -7.9, -3.6, -0.6], "RPBE": [1.59, 1.59, 1.2, 3.9, 5.8], "log10_prefactor": 17.9}, {"step": "Zr* → Zr(s)", "reaction_energy_eV": {"rev-vdW-DF2": 0.42, "r²SCAN+rVV10": 0.54, "optB88-vdW": 0.37}}, {"step": "1/2 Zr(s) + Si* → 1/2 ZrSi2(s)", "times": "2", "reaction_energy_eV": {"rev-vdW-DF2": -0.78, "r²SCAN+rVV10": -0.8, "optB88-vdW": -0.73, "RPBE": -0.72}}]}, {"dose": "Si3H8", "sum": "4/3 Si3H8(g) → 16/3 H2(g) + 4 Si*", "steps": [{"step": "Si3H8(g) → Si3H8*", "times": "4/3", "rev-vdW-DF2": [-0.81, 0.0, 4.9, 4.9, 4.8], "r²SCAN+rVV10": [-0.77, 0.0, 4.9, 4.9, 4.8], "optB88-vdW": [-0.83, 0.0, 4.9, 4.9, 4.8], "RPBE": [0.35, 0.35, -4.2, -3.4, -2.7]}, {"step": "Si3H8* → SiH3SiHSiH3* + H*", "times": "4/3", "rev-vdW-DF2": [-1.37, 0.0, 13.0, 13.1, 13.1], "r²SCAN+rVV10": [-1.53, 0.0, 13.0, 13.1, 13.1], "optB88-vdW": [-1.25, 0.11, 11.7, 11.8, 11.8], "RPBE": [-1.37, 0.13, 11.5, 11.5, 11.6], "bonds_at_the_saddle": "Si–H 2.20 Å", "log10_prefactor": 13.1}, {"step": "SiH3SiHSiH3* → SiH3SiH* + SiH3*", "times": "4/3", "rev-vdW-DF2": [-0.92, 8.3, 9.1, 9.6], "r²SCAN+rVV10": [-1.02, 0.42, 8.5, 9.3, 9.8], "optB88-vdW": [-0.8, 0.54, 7.2, 8.2, 8.9], "RPBE": [-0.63, 0.5, 7.7, 8.6, 9.2], "bonds_at_the_saddle": "Si–Si 3.15 Å", "log10_prefactor": 13.0}, {"step": "SiH3SiH* → SiH3* + SiH*", "times": "4/3", "rev-vdW-DF2": [-0.68, 0.54, 7.3, 8.3, 9.0], "r²SCAN+rVV10": [-0.87, 0.53, 7.4, 8.4, 9.1], "optB88-vdW": [-0.69, 0.56, 7.1, 8.1, 8.9], "RPBE": [-0.78, 0.43, 8.4, 9.3, 9.8], "bonds_at_the_saddle": "Si–Si 2.57 Å", "log10_prefactor": 13.1}, {"step": "SiH3* → SiH2* + H*", "times": "8/3", "rev-vdW-DF2": [-0.27, 0.48, 8.3, 9.1, 9.6], "r²SCAN+rVV10": [-0.37, 0.5, 8.2, 9.0, 9.5], "optB88-vdW": [-0.17, 0.59, 7.2, 8.2, 8.8], "RPBE": [-0.21, 0.56, 7.5, 8.4, 9.1], "bonds_at_the_saddle": "Si–H 2.18 Å", "log10_prefactor": 13.3}, {"step": "SiH2* → SiH* + H*", "times": "8/3", "rev-vdW-DF2": [-0.47, 0.27, 10.9, 11.3, 11.6], "r²SCAN+rVV10": [-0.57, 0.28, 10.8, 11.3, 11.6], "optB88-vdW": [-0.46, 0.3, 10.6, 11.1, 11.4], "RPBE": [-0.48, 0.26, 11.0, 11.4, 11.7], "bonds_at_the_saddle": "Si–H 2.05 Å", "log10_prefactor": 13.7}, {"step": "SiH* → Si* + H*", "times": "4", "rev-vdW-DF2": [-0.23, 0.49, 8.5, 9.3, 9.8], "r²SCAN+rVV10": [-0.21, 0.64, 6.9, 7.9, 8.7], "optB88-vdW": [-0.22, 0.51, 8.2, 9.1, 9.7], "RPBE": [-0.18, 0.52, 8.1, 8.9, 9.6], "bonds_at_the_saddle": "Si–H 2.09 Å", "log10_prefactor": 13.6}, {"step": "2 H* → H2*", "times": "16/3", "rev-vdW-DF2": [0.97, 1.3, 0.1, 2.5, 4.1], "r²SCAN+rVV10": [1.15, 1.46, -1.6, 1.0, 2.9], "optB88-vdW": [0.96, 1.33, -0.2, 2.1, 3.8], "RPBE": [0.93, 1.29, 0.2, 2.5, 4.1], "bonds_at_the_saddle": "H–H 1.20 Å", "log10_prefactor": 13.8}, {"step": "H2* → H2(g)", "times": "16/3", "rev-vdW-DF2": [0.14, 0.14, 13.0, 13.1, 13.1], "r²SCAN+rVV10": [0.17, 0.17, 13.0, 13.1, 13.1], "optB88-vdW": [0.11, 0.11, 13.0, 13.1, 13.1], "RPBE": [-0.06, 0.0, 13.0, 13.1, 13.1], "log10_prefactor": 14.3}]}]}, "competing_reactions": {"fastest_steps_of_each_reactant_and_ligand": {"ZrI4*": [{"step": "ZrI4* → ZrI3* + I*", "values": "as above"}, {"step": "ZrI4* + Si* → ZrI3* + SiI*", "rev-vdW-DF2": [-0.4, 0.36, 8.3, 9.0, 9.4], "r²SCAN+rVV10": [-0.34, 0.51, 6.8, 7.7, 8.4], "optB88-vdW": [-0.24, 0.34, 8.6, 9.2, 9.6], "RPBE": [-0.36, 0.71, 4.6, 5.9, 6.9], "bonds_at_the_saddle": "Zr–I 2.96 Å, I–Si 3.79 Å", "log10_prefactor": 12.2}, {"step": "ZrI4* → ZrI4(g)", "rev-vdW-DF2": [2.29, 2.29, -6.0, -2.0, 0.9], "r²SCAN+rVV10": [2.35, 2.35, -6.6, -2.5, 0.4], "optB88-vdW": [2.26, 2.26, -5.7, -1.7, 1.1], "RPBE": [0.61, 0.61, 11.8, 12.8, 13.1], "log10_prefactor": 18.2}], "Si3H8*": [{"step": "Si3H8* → SiH3SiHSiH3* + H*", "values": "as above"}, {"step": "Si3H8* → SiH3SiH2SiH2* + H*", "rev-vdW-DF2": [-1.41, 0.17, 11.6, 11.8, 12.0], "r²SCAN+rVV10": [-1.62, 0.17, 11.7, 11.9, 12.0], "optB88-vdW": [-1.33, 0.25, 10.8, 11.1, 11.4], "RPBE": [-1.33, 0.24, 10.9, 11.2, 11.4], "bonds_at_the_saddle": "Si–H 1.83 Å", "log10_prefactor": 13.3}, {"step": "Si3H8* → SiH3SiH2* + SiH3*", "rev-vdW-DF2": [-1.77, 0.1, 11.3, 11.4, 11.5], "r²SCAN+rVV10": [-1.96, 0.07, 11.7, 11.7, 11.7], "optB88-vdW": [-1.62, 0.2, 10.3, 10.6, 10.8], "RPBE": [-1.59, 0.23, 10.0, 10.3, 10.5], "bonds_at_the_saddle": "Si–Si 2.37 Å", "log10_prefactor": 12.3}, {"step": "Si3H8* → Si3H8(g)", "rev-vdW-DF2": [0.81, 0.81, 9.8, 11.1, 12.0], "r²SCAN+rVV10": [0.77, 0.77, 10.1, 11.4, 12.3], "optB88-vdW": [0.83, 0.83, 9.6, 11.0, 11.9], "RPBE": [-0.35, 0.0, 13.0, 13.1, 13.1], "log10_prefactor": 18.2}]}, "the_precursor_alone": {"about": "One dose and purge of the precursor on the clean face at 400 °C, in rev-vdW-DF2's simulation.", "gases_given_off_less_taken_up_per_nm2": {"ZrI4(g)": -0.69}, "left_on_each_nm2": {"Si*": 4.3, "I*": 2.7}, "one_of_its_routes": "ZrSi2(s) + ZrI4(g) → 2 ZrSi(s) + 4 I*", "steps": [{"step": "ZrI4(g) → ZrI4*", "values": "as above"}, {"step": "ZrI4* → ZrI3* + I*", "values": "as above"}, {"step": "ZrI3* → ZrI2* + I*", "values": "as above"}, {"step": "ZrI2* → ZrI* + I*", "values": "as above"}, {"step": "ZrI* → Zr* + I*", "values": "as above"}, {"step": "Zr* → Zr(s)", "values": "as above"}, {"step": "ZrSi2(s) → ZrSi(s) + Si*", "times": "2", "reaction_energy_eV": {"rev-vdW-DF2": -0.1, "r²SCAN+rVV10": -0.19, "optB88-vdW": -0.13, "RPBE": -0.17}}, {"step": "1/2 Zr(s) + Si* → 1/2 ZrSi2(s)", "times": "2", "values": "as above"}]}, "by_thermodynamics": {"about": "Each reactant's most favourable overall reaction by itself or with the film, whatever its rate, among the calculated solids and this network's gases, by rev-vdW-DF2's free energy at 300 °C.", "ZrI4": "none", "Si3H8": {"reaction": "Si3H8(g) → 3 Si(s) + 4 H2(g)", "electronic energy, and free energy at 200, 300 and 400 °C with each gas at 1 bar, in eV": {"rev-vdW-DF2": [-0.87, -2.29, -2.55, -2.82], "r²SCAN+rVV10": [-0.72, -2.15, -2.41, -2.68], "optB88-vdW": [-0.78, -2.2, -2.47, -2.74], "RPBE": [-0.21, -1.63, -1.89, -2.16]}, "agreement": "The functionals agree on the sign at 300 °C, where they differ by up to 0.66 eV, or 28% of its mean size."}}, "decomposition_in_the_gas": {"method": "Single points in Gaussian bases in our DFT code, on PBE0-D3(BJ) structures, for the single steps that a search with the learned potential OrbMol-v2 found likeliest. Saddles have transition-state theory's rates, and bonds that break without one a ceiling, from rejoining at every collision. The rates are for 10 Pa of the vapour in 100 Pa of N2, and are forward ones alone, so less is lost where the products rejoin. Surfaces, chains and routes of several steps aren't counted, and can be far faster. Against 5 measured rates of silanes' and aluminium alkyls' eliminations at high pressure, the rates were off by a mean factor of 18.1 in ωB97M-V, 19.8 in PBE0-D3(BJ) and 86.0 in r²SCAN-D4. As free-energy barriers, in ωB97M-V, 8 differences between them of over 0.2 eV (0.68 on average) were 29% off, and 100% had the right sign. So ωB97M-V missed our pass mark (tenfold, with differences under 50% off and 85% right in sign). No transition metal's rate was checked, nor the slowing at low pressure. These rates aren't in the simulation.", "ZrI4": {"fastest_at_400_°C": "ZrI4 → ZrI3 + I", "log10 of a ceiling on the calculated channels' forward rate per second at 200, 300 and 400 °C": {"ωB97M-V": [-17.0, -11.7, -8.0], "PBE0-D3(BJ)": [-19.2, -13.4, -9.4], "r²SCAN-D4": [-19.3, -13.5, -9.5], "ωB97M(2)": [-19.6, -13.7, -9.7], "CCSD(T)": [-19.5, -13.6, -9.6]}}, "Si3H8": {"fastest_at_400_°C": "Si3H8 → SiH3SiH + SiH4", "log10 of a ceiling on the calculated channels' forward rate per second at 200, 300 and 400 °C": {"ωB97M-V": [-6.4, -2.3, 0.6], "PBE0-D3(BJ)": [-8.8, -4.2, -1.2], "r²SCAN-D4": [-8.9, -4.2, -1.1], "ωB97M(2)": [-6.9, -2.7, 0.2], "CCSD(T)": [-7.0, -2.7, 0.2]}}}}, "simulated_growth": {"about": "Simulated every 25 °C. Growth is the metal's atoms a nm² in the last cycle, and counts from 0.15. It's unlimited, as in chemical vapour deposition, if it's over 30 or if a dose of the precursor by itself still deposits over a quarter as much after 200 to 1,900 s of it, on the shared steps, which lack any traps or routes that this cycle's add. That deposit may then still be changing, by tenfold or more. What one reactant deposits otherwise is named at about that share, and etching is a net loss of the metal. Such rates assume an endless supply of gas. Self-limited growth needn't be saturated, since the cycle may clear the residues that stop a reactant by itself. A window is where growth is self-limited, the metal's share of the deposit is within 9 at.% of the film's, the precursor doesn't go on depositing with its residues, and no foreign solid is named. One is named only if it's favoured at the end of every dose (in unlimited growth, of the precursor's), among the elements and the incomplete set of compounds, nearly all binary, that were calculated. The face also has to hold over one atom a nm² of each of its foreign elements, even if only in whole ligands, so a solid may be favoured within a window too. Of several, the one that gains most for each of its atoms is named, though another may be more stable. All four functionals put every checked deposition from a halide, a carbonyl or RuO4 too far uphill, by about half of its enthalpy's mean size, so a lack of growth, or etching, may be false even where they agree.", "rev-vdW-DF2": {"°C": [100, 150, 200, 250, 300, 350, 400], "Zr in a cycle": [0, 0, 0, 0.049, 0.2, 0.42, 1.6], "Si in a cycle": [0, 0, 0, 0.098, 0.41, 0.83, 3.2], "Zr from the precursor alone": [0, 0, 0, 0, 0, 0, 0], "at_275_°C_where_the_cycles_give_no_growth": {"left_on_each_nm2": {"Si*": 16, "I*": 3.2}, "most_limiting_step": "SiI2* → SiI2(g), in the dose and purge of ZrI4. Its barrier on the bare face is 2.54 eV. Made ten times faster both ways, it raises the growth a few cycles later from 0.12 to 0.32, the most of 11 tried that pile up no residue. Over the last 20 of 200 more cycles the mean growth is 0.32 with that haste, and 0.12 without."}}, "r²SCAN+rVV10": {"outcomes": {"50 to 400 °C": "no growth of ZrSi2", "425 to 650 °C": "self-limited growth"}, "°C": [100, 150, 200, 250, 300, 350, 400], "Zr in a cycle": [0, 0, 0, 0, 0, 0.018, 0.066], "Si in a cycle": [0, 0, 0, 0, 0.0068, 0.037, 0.13], "Zr from the precursor alone": [0, 0, 0, 0.0066, 0.011, 0, 0], "at_400_°C_where_the_cycles_give_no_growth": {"left_on_each_nm2": {"Si*": 16, "I*": 3.3, "SiI*": 0.15}, "most_limiting_step": "SiI2* → SiI2(g), in the dose and purge of ZrI4. Its barrier on the bare face is 2.81 eV. Made ten times faster both ways, it raises the growth a few cycles later from 0.066 to 0.22, the most of 10 tried that pile up no residue. Over the last 20 of 200 more cycles the mean growth is 0.22 with that haste, and 0.066 without."}}, "optB88-vdW": {"°C": [100, 150, 200, 250, 300, 350, 400], "Zr in a cycle": [0, 0, 0, 0.034, 0.14, 0.22, 0.63], "Si in a cycle": [0, 0, 0, 0.069, 0.29, 0.45, 1.3], "Zr from the precursor alone": [0, 0, 0, 0.026, 0, 0, 0], "at_300_°C_where_the_cycles_give_no_growth": {"left_on_each_nm2": {"Si*": 16, "I*": 3.0}}}, "RPBE": {"outcomes": {"50 to 550 °C": "no growth of ZrSi2", "575 to 650 °C": "self-limited growth, off the film's composition"}, "°C": [100, 150, 200, 250, 300, 350, 400], "Zr in a cycle": [0, 0, 0, 0, 0, 0, 0.0079], "Si in a cycle": [0, 0, 0, 0, 0, 0, 0.0079], "Zr from the precursor alone": [0, 0, 0, 0, 0, 0, 0], "still_changing_in_the_last_cycle": "450 to 475 °C", "at_400_°C_where_the_cycles_give_no_growth": {"left_on_each_nm2": {"Si*": 5.6, "I*": 1.1}, "most_limiting_step": "I* → I(g), in the dose and purge of Si3H8. Its barrier on the bare face is 2.42 eV. Made ten times faster both ways, it raises the growth a few cycles later from 0.0078 to 0.048, the most of 14 tried that pile up no residue. Over the last 20 of 200 more cycles the mean growth is 0.014 with that haste, and 0.0061 without."}}}, "one_simulated_cycle": {"about": "Cycle 6 of rev-vdW-DF2's simulation at 350 °C, on each nm². Only the largest amounts are given.", "doses": [{"dose": "ZrI4", "gases_given_off_less_taken_up": {"SiI2(g)": 0.74, "ZrI4(g)": -0.42}, "left_after_its_purge": {"Si*": 14, "I*": 3.2, "SiI*": 0.27}, "change_in_solids": {"ZrSi2(s)": 0.42}}, {"dose": "Si3H8", "gases_given_off_less_taken_up": {"H2(g)": 2.2, "Si3H8(g)": -0.56, "SiI2(g)": 0.093}, "left_after_its_purge": {"Si*": 16, "I*": 3.3}, "change_in_solids": {}}]}, "simulated_window_up_to_400_°C": {"rev-vdW-DF2": "300 to 400 °C", "r²SCAN+rVV10": "none", "optB88-vdW": "325 to 400 °C", "RPBE": "none", "agreement": "The functionals disagree on whether there is one.", "rev-vdW-DF2, if every adsorbate crowds every other": "375 to 400 °C", "rev-vdW-DF2, if the steps whose tops weren't found have no barrier": "300 to 400 °C", "rev-vdW-DF2, if a metal atom can join or leave the film with one halogen, as at a kink": "300 to 400 °C"}}